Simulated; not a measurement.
{"formula": "SrIn6Sn", "space_group": "Cmmm", "property": "electric field gradients and quadrupole couplings", "method": {"name": "r²SCAN", "program": "dft", "known_error": "In our tests on 74 crystals, 83 quadrupole couplings of various elements lay typically 10% from the measured ones, and within 25% four times in five, though small ones can be far off."}, "notes": ["The gradients are for atoms at rest. Vzz is the tensor's principal value of largest size. A coupling is the size of eQVzz/h, for the isotope's tabulated quadrupole moment Q (Stone, IAEA, INDC(NDS)-0833, 2021). A site's number counts its element's sites in the structure's order.", "Spin–orbit coupling is left out, which can move the gradients at and beside In and Sn. In our tests it moved some heavy elements' by next to nothing, and Bi's in Bi₂Se₃ by over half.", "The remaining notes are on the crystal's structure and ground state.", "r²SCAN puts grey tin, the reference for Sn, about 0.1 eV per atom too far below white tin, the metal (against the real difference in Mehl et al., arXiv:2010.07168). So a metal's formation energy can be about 0.1 eV too high for each Sn atom, as our fit to measured intermetallics also finds, with a wide scatter. That changes its energy above the hull only where elemental Sn is a competing phase."], "caution": "Some of these results are doubtful; see the notes after them.", "structure": {"cell": {"a": 7.173, "b": 11.382, "c": 5.417}, "sites": [["Sr", "2a", 0, 0, 0], ["In", "4e", 0.25, 0.25, 0], ["In", "4h", 0.2918, 0, 0.5], ["In", "4j", 0, 0.2186, 0.5], ["Sn", "2b", 0.5, 0, 0]], "relaxed_in": "r²SCAN", "starting_structure": "a calculated one from the Alexandria database"}, "values": {"sites": {"Sr": {"Vzz_1e21_V_per_m2": 1.87, "asymmetry": 0.29, "isotope": "87Sr", "quadrupole_coupling_size_MHz": 13.8, "highest_NQR_line_MHz": 2.28}, "In1": {"Vzz_1e21_V_per_m2": -5.2, "asymmetry": 0.72, "Vzz_axis": "towards a neighbouring Sr", "isotope": "115In", "quadrupole_coupling_size_MHz": 97.0, "highest_NQR_line_MHz": 15.5}, "In2": {"Vzz_1e21_V_per_m2": 8.96, "asymmetry": 0.81, "Vzz_axis": "along b", "isotope": "115In", "quadrupole_coupling_size_MHz": 167, "highest_NQR_line_MHz": 26.3}, "In3": {"Vzz_1e21_V_per_m2": -6.27, "asymmetry": 0.07, "Vzz_axis": "along c", "isotope": "115In", "quadrupole_coupling_size_MHz": 117, "highest_NQR_line_MHz": 19.5}, "Sn": {"Vzz_1e21_V_per_m2": -10.9, "asymmetry": 0.48}}}, "ground_state": {"method": "r²SCAN", "program": "dft", "energy_above_hull_meV_per_atom": 94, "magnetic_order": "none"}, "notes_on_the_results": {"notes": ["By Löwdin's projections, In1's p orbital along the axis of Vzz holds 0.65 electrons, and the two across it 0.55 each on average; In2's p orbital along the axis of Vzz holds 0.53 electrons, and the two across it 0.64 each on average; In3's p orbital along the axis of Vzz holds 0.63 electrons, and the two across it 0.54 each on average. These counts move charge from anions to cations, so they compare only between sites with like neighbours, and to about 0.03 electron. In our tests an imbalance of under 0.2 electron followed the gradient poorly.", "At Sr and Sn, a coarser mesh of k-points may change the gradient by up to a quarter, or by 0.04 × 10²¹ V/m² where it is small.", "Where the asymmetry is near 1, Vzz's sign and axis say little."]}, "run_times": {"this_property": ["r²SCAN single point with electric field gradients, 2 runs (8 atoms): 11 s (864 k-points) and 22 s (1,872 k-points) on 16 vCPUs (AMD EPYC).", "r²SCAN single point (8 atoms, 420 k-points): 29 s on 4 vCPUs (AMD EPYC).", "Together these used 11 vCPU-minutes."]}}